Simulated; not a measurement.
{"formula": "WTe2", "space_group": "Pnma", "property": "relaxed structure and ground state", "method": {"name": "PBE0", "program": "dft", "in_general": "The crystal is relaxed with density functional theory in a plane-wave PAW code, using PBE0, a hybrid functional with a quarter of exact exchange, with spin. DFT starts from a learned potential's guess (PET-MAD or PET-OMat) where that lies near the starting structure, and from the starting structure too where the guess goes far. A few collinear magnetic orders are tried wherever a moment survives, and the relaxation keeps the starting symmetry unless such an order lowers it. All this is at 0 K, for perfectly ordered crystals, without zero-point energy, spin–orbit coupling, a Hubbard U or long-range dispersion forces. Here r²SCAN relaxes each crystal first and searches its magnetic orders. PBE0 then relaxes it again on a coarser k-mesh, and its energy is corrected to the usual mesh by the change that r²SCAN shows between the two. In HSE06, where we tested it, that leaves an error of about 2 meV per atom in an insulator, and up to 20 in a metal. Where both functionals give a crystal no moments and a gap of over 0.15 eV, and r²SCAN shows that the coarser mesh displaces its structure, that is corrected in the same way."}, "values": {"volume_Å3_per_atom": 28.66, "density_g_per_cm3": 8.48, "formation_energy_eV_per_atom": -0.167, "band_gap_eV": 0.0, "magnetic_order": "none"}, "structure": {"cell": {"a": 6.283, "b": 3.475, "c": 15.748}, "sites": [["W", "4c", 0.1787, 0.25, 0.006], ["Te", "4c", 0.0722, 0.25, 0.4076], ["Te", "4c", 0.4185, 0.25, 0.6308]], "relaxed_in": "PBE0", "starting_structure": "a calculated one from the Materials Project", "before_relaxation": {"space_group": "Pmn2_1", "cell": {"a": 3.519, "b": 6.302, "c": 15.006}, "sites": [["W", "2a", 0, 0.044, 0], ["W", "2a", 0, 0.6004, 0.4856], ["Te", "2a", 0, 0.2042, 0.3955], ["Te", "2a", 0, 0.3027, 0.8545], ["Te", "2a", 0, 0.648, 0.0901], ["Te", "2a", 0, 0.8577, 0.6312]]}}, "notes_on_the_results": {"notes": ["Relaxed WTe₂: space group Pnma, 12 atoms in the primitive cell, 28.66 Å³ per atom, 8.48 g/cm³", "The crystal began in space group Pmn2_1 with 12 atoms in the primitive cell, and ended within 0.03 Å of this higher symmetry.", "Neighbours: W has 6 Te at 2.69 to 2.82 Å and 4 W (2 at 2.85 and 2 at 3.48 Å) [WTe₆ octahedron, angles 77 to 116°]. Te1 has 3 W (2 at 2.80 and 1 at 2.82 Å). Te2 has 3 W (2 at 2.69 and 1 at 2.70 Å).", "The strongest bonds, judged by their lengths, form layers, and the shortest contact between those is Te–Te at 4.69 Å.", "Formation energy: −0.167 eV per atom, from bcc W (space group Im-3m) and trigonal Te (space group P3_121).", "Magnetism: no moments. No lower state with moments came from a search in r²SCAN, or from a start with high spins in PBE0. PBE0 wasn't started with opposed spins, with which it often opens a gap in a salt whose d levels are partly filled. So such a state may lie lower.", "r²SCAN had relaxed the crystal to 27.86 Å³ per atom.", "Band gap (PBE0): none, as the valence and conduction bands overlap, by at least 0.03 eV."]}, "run_times": {"this_calculation": ["r²SCAN single point, 5 runs (12 atoms): from 10 s (32 k-points) to 35 s (100 k-points, spin-polarised, light settings) on 4 vCPUs (AMD EPYC), summing to 1.9 min.", "r²SCAN single point (12 atoms, 294 k-points): 27 s on 16 vCPUs (Intel Xeon).", "r²SCAN relaxation, 3 runs (12 atoms): from 9 s (120 k-points, 2 steps) to 29 s (120 k-points, 9 steps) on 16 vCPUs (AMD EPYC), summing to 66 s.", "r²SCAN+U single point, 4 runs (12 atoms): from 9 s (36 k-points, light settings) to 25 s (120 k-points) on 4 vCPUs (AMD EPYC), summing to 73 s.", "r²SCAN+U single point (12 atoms, 294 k-points): 23 s on 16 vCPUs (Intel Xeon).", "PBE0 single point, 2 runs (12 atoms, 32 k-points): 40 s and 84 s (spin-polarised) on 16 vCPUs (AMD EPYC).", "PBE0 single point (12 atoms, 64 k-points): 70 s on 32 vCPUs (Intel Xeon).", "PBE0 single point, 2 runs (12 atoms, 32 k-points): 6.0 min and 6.2 min (spin-polarised) on 16 vCPUs.", "PBE0 single point (12 atoms, 64 k-points): 2.6 min on 32 vCPUs (Intel Xeon).", "PBEsol+U single point (12 atoms, 8 k-points, spin-polarised): 7 s on 4 vCPUs (AMD EPYC).", "PBE0 relaxation (12 atoms, 32 k-points, 9 steps): 5.1 min on 16 vCPUs (AMD EPYC).", "r²SCAN single point with band energies, 2 runs (12 atoms, 140 k-points): 53 s (bands at 150 k-points) and 76 s (bands at 421 k-points) on 16 vCPUs (Intel Xeon).", "r²SCAN single point with band energies (12 atoms, 140 k-points, bands at 18 k-points): 30 s on 4 vCPUs (AMD EPYC).", "PBE0 single point with band energies (12 atoms, 64 k-points, bands at 3 k-points): 97 s on 32 vCPUs (Intel Xeon).", "Together these used 9.4 vCPU-hours."]}}